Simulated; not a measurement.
{"formula": "Mg2SnGeN4", "space_group": "Pmn2_1", "property": "point defect", "of": {"defect": "Nd on Mg's site"}, "method": {"name": "HSE06 supercell at one k-point, with the atoms held where r²SCAN left them after a search in PBEsol, and corrected for its size, with the 4f electrons of Nd held in the core, as many as Nd³⁺ has", "program": "VASP 6.6.1, with our DFT code for the band gap and the permittivities, and pydefect 0.10.1 for the correction", "known_error": "This sort of defect wasn't checked systematically, but donors' levels deeper than 0.1 eV were 0.3 eV from measured ones on average, and anion vacancies' 0.5 eV; any level at which the 4f shell of Nd gains or loses an electron is missing, and so is any charge that needs one."}, "notes": ["Charges from +1 to −1 were calculated, in a supercell of 64 atoms whose images lie 10.3 Å apart. There, at one mean-value k-point, away from Γ, VASP relaxed eleven defect structures with PBEsol, and then, with r²SCAN, the best at each charge that the defect held. A relaxation stops, often at its first step in the second functional, once it is predicted to gain under 4 meV more in the first or 8 meV in the second, and that gain is counted. One that runs out of steps may have up to 50 meV left. The size correction (after Kumagai and Oba) uses a static permittivity of 7.9 to 9.9 by axis.", "Only the nearest neighbours are listed, so longer bonds may be left out.", "The remaining notes are on the crystal's structure and ground state.", "The gap in r²SCAN is typically 20 to 30% too narrow, by our tests."], "caution": "Some of these results are doubtful; see the notes after them.", "values": {"host_band_gap_eV": 2.73, "stable_charges": [1, 0], "transition_levels": [{"charges": "+1/0", "above_valence_band_eV": 2.7, "below_conduction_band_eV": 0.03, "kind": "shallow donor"}]}, "structure": {"cell": {"a": 6.532, "b": 5.856, "c": 5.329}, "sites": [["Mg", "4b", 0.249, 0.1658, 0], ["Sn", "2a", 0, 0.3462, 0.4962], ["Ge", "2a", 0, 0.6665, 0.9935], ["N", "2a", 0, 0.364, 0.1066], ["N", "2a", 0, 0.6693, 0.6445], ["N", "4b", 0.2337, 0.824, 0.1063]], "relaxed_in": "r²SCAN", "starting_structure": "a calculated one from the Alexandria database"}, "ground_state": {"method": "r²SCAN", "program": "our DFT code", "energy_above_hull_meV_per_atom": 19, "magnetic_order": "none"}, "notes_on_the_results": {"notes": ["VASP then ran HSE06 on two of the defect's structures and on the perfect cell, with the atoms held. Those are the states that were stable in r²SCAN or might become so, and the hybrid hasn't tested any other charge. The valence-band top is the perfect cell's highest level, moved by r²SCAN's step from its k-point to the true top, and the gap of 2.7 eV is HSE06's by our DFT code. These values leave out spin–orbit coupling, which hardly changes the ground state's gap.", "As the Fermi level rises through the gap, the defect's charge goes from +1 to 0. (+1/0) is shallow: no deeper state of its electron was found, and a hydrogen-like model with a calculated band mass of 0.21 free-electron masses binds it by roughly 0.034 eV. No negative state was found to be stable in the gap.", "Counting from the valence-band top, the study from r²SCAN's energies, in the same gap, has (+1/0) shallow, about 0.034 eV from the conduction-band bottom by a hydrogen-like model.", "At a charge of +1, it has 4 N at 2.26 to 2.33 Å, where Mg had 4 N at 2.05 to 2.10 Å.", "In HSE06 some of the charge is in a band at a charge of 0, so that state is left out.", "The 4f electrons of Nd are held in the core, so any band edge, level or trapping that they would bring is left out. At a charge of −1 the extra electrons spread widely from each of the search's usual starting structures that settled in PBEsol, whose conduction band lies too low. So four distorted starting structures were relaxed again at a k-point where that band lies 0.72 eV higher. The lowest structure that kept those electrons localised was relaxed in r²SCAN at the usual k-point, and kept them there too.", "These further numbers aren't settled. A state at a charge of 0 isn't counted, since some of the charge is in a band. If it is counted, then by HSE06's own states, at +1 and 0, (+1/0) lies 0.47 eV inside the conduction band. The energy of so spread an electron depends on the cell. At its one k-point, the perfect crystal's lowest empty level lies 0.92 eV above the conduction-band bottom, and the electron gains up to 0.16 eV by exchange with itself.", "A shallow level's depth isn't the hybrid's own, since the model takes its mass and permittivity from the study in r²SCAN. HSE06 often makes so wide a gap too narrow, by a few tenths of an eV or, in the widest, by over 2 eV, so levels may lie further from one edge or both than is given, and one just inside the true gap may be missed."]}, "run_times": {"this_property": ["Our DFT code, r²SCAN single point (16 atoms, 48 k-points): 11 s on 4 vCPUs (AMD EPYC).", "Our DFT code, HSE06 single point with band energies (16 atoms, 54 k-points, bands at 2 k-points): 1.7 min on 16 vCPUs (AMD EPYC).", "Our DFT code, r²SCAN single point with band energies (16 atoms, 108 k-points, bands at 4 k-points): 14 s on 4 vCPUs (AMD EPYC).", "Our DFT code, r²SCAN DFPT Γ-point phonons, permittivity and Born charges with their ground state (16 atoms, 72 k-points, further k-points of its own for the field's response): 74 s on 16 vCPUs (AMD EPYC).", "pydefect, finite-size charge corrections, 12 runs: 2 to 3 s each on 4 vCPUs (Intel Xeon), summing to 27 s.", "Its runs, timed or not, include those on the perfect crystal, and the semilocal search for the defect's structures."]}}